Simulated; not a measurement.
{"formula": "Fr2LiPS4", "space_group": "Fddd", "property": "relaxed structure and formation energy", "method": {"name": "r²SCAN+rVV10", "program": "dft", "known_error": "On compounds with a large volume per atom in our tests, it missed measured formation enthalpies by 0.06 eV per atom and volumes by 1.7% on average."}, "notes": ["A learned potential took the relaxation's first steps, and DFT finished it. No distortion of lower symmetry was looked for, except any that an order of spins or orbitals brings, so the crystal may be unstable against one.", "The values with spin–orbit coupling rest on a further run, with no atom moved. All the others leave it out.", "The hull is built from a list of measured and predicted phases of these elements, in the same method. Most of those were relaxed by a learned potential and then loosely by DFT, which in a few left the potential's cell as it was.", "Our list of phases has no other structure of this formula, so none was compared.", "Nearly all the compounds of Fr from which the hull is built are copies of like elements' compounds, so a missing competing phase is likelier than usual.", "Francium has no stable isotope, so this crystal is radioactive.", "The gap in r²SCAN+rVV10 is typically 20 to 30% too narrow, by our tests."], "values": {"formation_energy_eV_per_atom": -1.16, "energy_above_hull_meV_per_atom": 0, "band_gap_eV": 3.12, "gap_is_direct": true, "least_direct_gap_eV": 3.12, "density_g_per_cm3": 4.18, "volume_Å3_per_atom": 30.38, "magnetic_order": "none", "formation_energy_with_spin_orbit_eV_per_atom": -1.162, "band_gap_with_spin_orbit_eV": 3.12, "least_direct_gap_with_spin_orbit_eV": 3.12, "dimensions_of_bonding": 3, "is_polar": false, "nearest_neighbours_Å": {"P–S": 2.05, "Li–S": 2.38, "Fr–S": 3.53}, "neighbours": {"Fr": "8 S at 3.53 to 3.92 Å [2 more S at 4.61 Å]", "Li": "4 S at 2.38 Å [LiS₄, with angles of 88 and 121°]", "P": "4 S at 2.05 Å", "S": "1 P at 2.05 Å, 1 Li at 2.38 Å and 4 Fr at 3.53 to 3.92 Å"}, "shortest_distances_of_other_pairs_Å": {"Fr–P": 4.12}, "lowest_mixture_of_other_formulas": [{"formula": "Fr3PS4", "space_group": "Pnma", "share_of_atoms": 0.667, "formation_energy_eV_per_atom": -1.189, "structure_is_by_analogy": true}, {"formula": "Li3PS4", "space_group": "Pmn2_1", "share_of_atoms": 0.333, "formation_energy_eV_per_atom": -1.076, "structure_is_from": "OQMD"}], "energy_above_that_mixture_meV_per_atom": -9}, "structure": {"origin_choice": 2, "cell": {"a": 5.835, "b": 13.559, "c": 24.576}, "sites": [["Fr", "16g", 0.125, 0.125, 0.3006], ["Li", "8a", 0.125, 0.125, 0.125], ["P", "8b", 0.125, 0.125, 0.625], ["S", "32h", 0.0821, 0.2888, 0.8271]], "relaxed_in": "r²SCAN+rVV10", "before_relaxation": {"source": "a guess, made by putting other elements into another crystal's structure, with its cell estimated from like compounds, by learned potentials and a fit to DFT's volumes", "space_group": "Fddd", "origin_choice": 2, "cell": {"a": 5.892, "b": 13.844, "c": 24.945}, "sites": [["Fr", "16g", 0.125, 0.125, 0.3019], ["Li", "8a", 0.125, 0.125, 0.125], ["P", "8b", 0.125, 0.125, 0.625], ["S", "32h", 0.0815, 0.2885, 0.8272]]}}, "notes_on_the_results": {"notes": ["Through its 4 S, Li shares edges with 2 P. Through its 4 S, P shares edges with 2 Li. That count leaves out Fr.", "The formation energy is relative to bcc Fr (a calculated form, as the solid has never been made), bcc Li, black P (measured enthalpies usually start from red P or else from white P, which lies higher) and orthorhombic S₈.", "The relaxed crystal is itself among the listed phases, one built by analogy with a form of Cs₂LiPS₄.", "No moments survive from a start with parallel spins.", "The band gap is direct, at Γ."]}, "run_times": {"relaxation_and_ground_state": ["The learned potential PET-MAD, first guess at the structure, which DFT may not use (16 atoms): 10 s on 4 vCPUs (AMD EPYC).", "r²SCAN+rVV10 single point, 2 runs (16 atoms): 50 s (15 k-points) and 2.9 min (20 k-points, spin-polarised) on 4 vCPUs (Intel Xeon).", "r²SCAN+rVV10 single point (16 atoms, 80 k-points): 17 s on 16 vCPUs (Intel Xeon).", "r²SCAN+rVV10 relaxation (16 atoms, 20 k-points, 7 steps): 98 s on 16 vCPUs (Intel Xeon).", "r²SCAN+rVV10 single point with band energies (16 atoms, 20 k-points, bands at 63 k-points): 25 s on 16 vCPUs (Intel Xeon).", "r²SCAN+rVV10 single point with band energies (16 atoms, 20 k-points, bands at 5 k-points): 44 s on 4 vCPUs (Intel Xeon).", "r²SCAN+rVV10+SOC single point with band energies (16 atoms, 15 k-points, bands at 10 k-points): 97 s on 16 vCPUs (Intel Xeon).", "Together these used 82 vCPU-minutes."]}}